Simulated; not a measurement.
{"material": "perovskite CaTiO₃, as a (110) film clamped to the lattice of SrRuO₃", "wanted": "its permittivity, soft modes and gap, as a capacitor's dielectric", "series": ["perovskite ATiO₃, as a (110) film clamped to the lattice of SrRuO₃: A changes", "perovskite CaTiO₃, as a (hkl) film clamped to the lattice of SrRuO₃: the film's plane changes"], "method": "Plane-wave PAW DFT in VASP 6.6.1 (a patched build, r10), at 0 K and without spin, in a neutral periodic cell, Ca₄Ti₄O₁₂. It has a cutoff of 600 eV, mostly the GW potentials, a correction for Pulay stress, and 16 k-points, moved a quarter of a step off Γ. The learned potential PET-MAD searched for distortions from 34 shaken starts, in 2 orientations, and PBEsol relaxed its lowest minimum. Each functional relaxed the atoms and the lattice itself, and went on downhill wherever a vibration at Γ was unstable, alone or with a strain, whose stiffness was taken from the learned potential. So only distortions with this cell's period were tried. The film is a bulk cell with no surfaces, which can stretch and shear out of its plane. Its strain is counted from the stress-free cell's lattice in the same functional, made cubic at its own volume, and is positive in tension. The electrode gives only its lattice, which is relaxed in that functional without spin. The misfit is between the two crystals' lattices, each averaged to its ideal phase's symmetry. Force constants are by central differences: along all 57 directions in PBEsol, and along the soft and polar ones (11 in r²SCAN+rVV10 and 11 in the LDA) in the others, with PBEsol's between the rest. Optical permittivities and Born charges are by perturbation theory, which VASP doesn't have for meta-GGAs. So each permittivity that is labelled r²SCAN+rVV10 has that functional's structure and forces, but PBEsol's optical part and Born charges on that structure. For fields of 1 MV/cm, the atoms are relaxed at fixed strain under the field's forces on their zero-field Born charges, with the symmetry that the field leaves. Gaps are on a finer mesh through Γ. A hybrid's is for the r²SCAN+rVV10 structure, as PBEsol's gap there plus the hybrid's change from it on a coarse mesh. The dielectric-dependent hybrid is PBE0 with its share of exact exchange set to 1 over PBEsol's mean optical permittivity there.", "definitions": "Permittivities are relative and at fixed strain, for one domain with classical ions at 0 K, and have no part from moving walls, hopping defects or carriers. a, b and c are the conventional axes of the ideal perovskite structure, as this cell deforms them. Where it shears them, values along a, b and c are along the three perpendicular directions that lie nearest to them. A mean is a third of the trace. A numerical range is for every force constant being 0.1 eV/Å² stiffer or softer, and a permittivity is given as over a value where a direction that carries a dipole is too flat to resolve. The permittivity between two fields is the change in electric displacement over the change in field, each applied to the relaxed cell. An axis's soft mode is the lowest transverse vibration that gives at least a tenth of the ions' permittivity along it, or else the one that gives most. Where several give about a tenth, a slight change in the forces can change which that is. Even with no strain, a film's plane can split equal vibrations, and so their share. A negative frequency is an imaginary one. A polar distortion is one that allows a polarisation which the ions on their ideal sites wouldn't, and may be only a dopant's off-centring. Shifts are from the nearest ideal sites, less the anions' mean shift. Their polarisation has no part from the electrons, and includes that of the atoms that move around a dopant or vacancy, which isn't ferroelectricity. Space groups hold within 0.012 Å, and coordinations are Hoppe's effective ones. A cell's framework is the bonds of the cations on Ti's sites, up to 1.3 times each one's mean length. The cell counts as its phase while it keeps most of the ideal framework's bonds, gains few others, and keeps roughly its shape, so it may be tilted, distorted, or rebuilt around a dopant.", "known_errors": ["Against measurements, where the first method is judged by marks that were set beforehand. In these checks alone, a cell with any polar distortion counts as having a 1/ε of 0, since none of the measured crystals is ferroelectric.", "1/ε of titanates and KTaO₃ at room temperature, in r²SCAN+rVV10, PBEsol and the LDA: 5 values are off by a mean 46%, 61% and 32%, or with signs −43%, −61% and −12% (mark 20%). That misses. Scored again afterwards, with each polar cell's own permittivity: 5 values are off by a mean 36%, 42% and 32%, or with signs −33%, −41% and −12%.", "1/ε of rutile, titanates and BaZrO₃ under 50 K, in r²SCAN+rVV10, PBEsol and the LDA: 6 values are off by a mean 32%, 49% and 31%, or with signs −27%, −49% and −2.7% (mark 20%). That misses.", "1/ε between undoped oxides or their axes, in r²SCAN+rVV10, PBEsol and the LDA: 20 changes are off by 23%, 24% and 26% of their mean size (mark 50%); the sign is right in 20, 20 and 20 of 20 (mark 80%). That passes. Scored again afterwards, with each polar cell's own permittivity: 20 changes are off by 24%, 26% and 26% of their mean size; the sign is right in 20, 19 and 20 of 20.", "Whether a crystal, alloy or strained film is ferroelectric when cold, in r²SCAN+rVV10, PBEsol and the LDA: it's right in 17, 15 and 17 of 19 (mark 80%). That passes.", "Anatase's soft mode under strain, with no measurement on strained rutile, in r²SCAN+rVV10, PBEsol and the LDA: 3 changes are off by 113%, 121% and 62% of their mean size (mark 50%); the sign is right in 3, 3 and 3 of 3 (mark 100%). That misses.", "SrTiO₃'s permittivity between ±1 MV/cm at room temperature, from a fit that is probably extrapolated, and which of two directions in rutile a field lowers more, in r²SCAN+rVV10, PBEsol and the LDA: 1 value is off by 39%, 54% and 17%, or with signs 39%, 54% and 17% (mark 30%); the sign is right in 1, 1 and 1 of 1 (mark 100%). That misses.", "Undoped oxides' soft modes at room temperature, in r²SCAN+rVV10, PBEsol and the LDA: 11 values are off by a mean 17%, 27% and 15%, or with signs −14%, −27% and −9% (mark 15%). That misses.", "Lattice constants from rutile to RuO₂, IrO₂ and SnO₂, in r²SCAN+rVV10, PBEsol and the LDA: 6 changes are off by 10%, 17% and 16% of their mean size (mark 20%); the sign is right in 6, 6 and 6 of 6 (mark 100%). That passes.", "Undoped oxides' lattice constants at room temperature, in r²SCAN+rVV10, PBEsol and the LDA: 12 values are off by a mean 0.2%, 0.3% and 1.2%, or with signs −0.2%, −0.3% and −1.2% (mark 0.5%). That passes.", "Undoped oxides' optical permittivity, which for the first method is PBEsol's on its structure, in r²SCAN+rVV10, PBEsol and the LDA: 7 values are off by a mean 15%, 16% and 15%, or with signs 15%, 16% and 15% (mark 10%). That misses.", "Undoped oxides' gaps, mostly optical ones, in HSE06, the dielectric-dependent hybrid, r²SCAN+rVV10, PBEsol and the LDA: 18 values are off by a mean 8%, 6%, 29%, 42% and 40%, or with signs −2.6%, 3.0%, −29%, −42% and −40% (mark 10%); 11 changes are off by 38%, 20%, 38%, 48% and 43% of their mean size (mark 50%); the sign is right in 10, 11, 10, 9 and 10 of 11 (mark 80%). That passes.", "Undoped CaTiO₃'s permittivity in r²SCAN+rVV10 is about 290 to 590 along its axes, against a measured 170 at room temperature (quoted by Železný and others).", "A ferroelectric cell's permittivity is that of one frozen domain. So a dopant or strain that makes it more polar can lower it here, and yet raise it at room temperature, by bringing the Curie point nearer. No such permittivity has a check against measurements.", "A finer k-mesh moved a soft mode's force constant by up to 0.1 eV/Å² in rutile, anatase and SrTiO₃, which is about 3% of a permittivity of 100, and 30% of one of 1,000. Equivalent axes can differ by as much. Four cases were repeated whole on finer meshes, which moved their gaps by under 1%.", "In the first 63 repeats in Quantum ESPRESSO, with other potentials, PBEsol's 1/ε differed by a median 3%. Soft crystals differed more: KTaO₃'s permittivity was about 330 here and 2,500 there, and BaO's 109 and 75.", "The learned potential slightly favours polar forms. Of the first 135 cells that were searched again from another seed, two ended lower, by 1 and 4 meV per formula unit. "], "doubts": ["Some of these results are doubtful; see the notes after them."], "static_permittivity_normal_to_the_film": {"r²SCAN+rVV10": 176, "PBEsol": 186, "LDA": 139}, "static_permittivity_along_a_b_c": {"r²SCAN+rVV10": [201, 201, 56.4], "PBEsol": [195, 195, 55.9], "LDA": [143, 143, 71.4]}, "mean_static_permittivity": {"r²SCAN+rVV10": 153, "PBEsol": 148, "LDA": 119}, "principal_static_permittivities": {"r²SCAN+rVV10": [56.4, 176, 226], "PBEsol": [55.9, 186, 204], "LDA": [71.4, 139, 148]}, "optical_permittivity_along_a_b_c": {"PBEsol on the r²SCAN+rVV10 structure": [6.16, 6.16, 5.71], "PBEsol": [6.13, 6.13, 5.69], "LDA": [6.25, 6.25, 5.89]}, "normal to the film": {"static_permittivity's_numerical_range": {"r²SCAN+rVV10": [165, 189], "PBEsol": [173, 200], "LDA": [132, 146]}, "permittivity_between_fields_of_±1_MV_per_cm": {"r²SCAN+rVV10": 165, "PBEsol": 177, "LDA": 129}, "polarisation_gained_in_each_field_uC_per_cm2": {"r²SCAN+rVV10": [14.51, 14.51], "PBEsol": [15.6, 15.6], "LDA": [11.37, 11.37]}, "energy_stored_in_each_field_J_per_cm3": {"r²SCAN+rVV10": [6.77, 6.77], "PBEsol": [7.25, 7.25], "LDA": [5.43, 5.43]}}, "soft_mode_along_a_b_c_per_cm": {"r²SCAN+rVV10": [104, 104, 93], "PBEsol": [107, 107, 94], "LDA": [125, 125, 139]}, "its_share_of_the_ions'_permittivity": {"r²SCAN+rVV10": [0.53, 0.53, 0.15], "PBEsol": [0.43, 0.43, 0.18], "LDA": [0.4, 0.4, 0.41]}, "the_cell's_lowest_and_highest_optical_vibration_per_cm": {"PBEsol": [94, 778]}, "gap_eV": {"r²SCAN+rVV10": 3.0, "PBEsol": 2.62, "LDA": 2.59, "HSE06": 4.18, "dielectric-dependent hybrid": 4.14}, "dielectric-dependent_hybrid's_share_of_exact_exchange": 0.166, "space_group": {"r²SCAN+rVV10": "Pna2_1, with a polar distortion", "PBEsol": "Pna2_1, with a polar distortion", "LDA": "Pna2_1, with a polar distortion"}, "a_b_c_A": {"r²SCAN+rVV10": [3.816, 3.816, 3.91], "PBEsol": [3.809, 3.809, 3.9], "LDA": [3.769, 3.769, 3.864]}, "angles_deg": {"r²SCAN+rVV10": [90.0, 90.0, 92.8], "PBEsol": [90.0, 90.0, 92.8], "LDA": [90.0, 90.0, 92.9]}, "volume_per_formula_unit_A3": {"r²SCAN+rVV10": 56.87, "PBEsol": 56.53, "LDA": 54.83}, "mean_polar_shift_of_Ti_along_a_b_c_A": {"r²SCAN+rVV10": [0.0, 0.0, 0.118], "PBEsol": [0.0, 0.0, 0.122], "LDA": [0.0, 0.0, 0.098]}, "polarisation_of_the_ions'_shifts_by_formal_charges_uC_per_cm2": {"r²SCAN+rVV10": 17.1, "PBEsol": 17.7, "LDA": 14.7}, "mean_angle_at_the_anions_that_join_octahedra_deg": {"r²SCAN+rVV10": 154.0, "PBEsol": 153.5, "LDA": 153.0}, "as_a_film": {"normal_along_a_b_c": [0.71, 0.71, 0.0], "electrode's_a_A": {"r²SCAN+rVV10": [3.91], "PBEsol": [3.9], "LDA": [3.864]}, "strain_of_a_that_sets_the_plane_percent": {"r²SCAN+rVV10": [2.65], "PBEsol": [2.53], "LDA": [2.58]}, "mean_stress_in_the_plane_GPa": {"r²SCAN+rVV10": 6.2, "PBEsol": 5.3, "LDA": 6.3}, "energy_over_the_stress-free_cell_meV_per_formula_unit": {"r²SCAN+rVV10": 55.1, "PBEsol": 43.2, "LDA": 52.8}}, "what_explains_them_in_r²SCAN+rVV10": {"by_element": {"Ca": {"mean_bond_A": 2.48, "shortest_bond_A": 2.337, "coordination": 7.6, "largest_shift_A": 0.29, "mean_PBEsol_born_charge_along_a_b_c_e": [2.44, 2.44, 2.47]}, "Ti": {"mean_bond_A": 1.956, "shortest_bond_A": 1.867, "coordination": 5.7, "largest_shift_A": 0.12, "mean_PBEsol_born_charge_along_a_b_c_e": [6.78, 6.78, 6.03]}, "O": {"largest_shift_A": 0.46, "mean_PBEsol_born_charge_along_a_b_c_e": [-3.07, -3.07, -2.83]}}, "framework's_bonds": {"ideal": 24, "lost": 0, "new": 0}, "valence_edge": {"over_the_mean_potential_at_the_oxygen_cores_eV": 121.83, "elements'_shares": {"O": 0.94}}, "conduction_edge": {"over_the_mean_potential_at_the_oxygen_cores_eV": 124.83, "elements'_shares": {"Ti": 0.95}}}, "changes": {"from": "perovskite CaTiO₃, as a (110) film at 0% biaxial strain", "1000 over the static permittivity normal to the film": {"r²SCAN+rVV10": 3.4, "PBEsol": 4.6, "LDA": 1.9, "methods_agree_on_the_sign": "yes"}, "1000 over the mean static permittivity": {"r²SCAN+rVV10": 4.3, "PBEsol": 5.9, "LDA": 3.0, "methods_agree_on_the_sign": "yes"}, "the permittivity between fields of ±1 MV/cm normal to the film": {"r²SCAN+rVV10": -34.0, "PBEsol": -46.0, "LDA": -20.0, "methods_agree_on_the_sign": "yes"}, "the gap, in eV": {"r²SCAN+rVV10": 0.2, "PBEsol": 0.23, "LDA": 0.21, "HSE06": 0.25, "dielectric-dependent hybrid": 0.31, "methods_agree_on_the_sign": "yes"}}, "r²SCAN+rVV10_structure": {"cell_A": [[3.721, 3.721, 0.0], [3.91, -3.91, 0.0], [0.0, 0.0, -7.819]], "fractional_positions": {"Ca": "0.0142 0.9517 0.4961; 0.9858 0.0483 0.9961; 0.4858 0.4517 0.4961; 0.5142 0.5483 0.9961", "Ti": "0.9952 0.4944 0.7396; 0.0048 0.5056 0.2396; 0.5048 0.9944 0.7396; 0.4952 0.0056 0.2396", "O": "0.9239 0.5199 0.5064; 0.0761 0.4801 0.0064; 0.2055 0.2081 0.7134; 0.5761 0.0199 0.5064; 0.2076 0.2089 0.2944; 0.4239 0.9801 0.0064; 0.2945 0.7081 0.7134; 0.2924 0.7089 0.2944; 0.7076 0.2911 0.7944; 0.7924 0.7911 0.7944; 0.7055 0.2919 0.2134; 0.7945 0.7919 0.2134"}}, "notes_on_the_results": {"doubts": ["In r²SCAN+rVV10, PBEsol and the LDA the cell is polar, so its permittivity may be a frozen ferroelectric's, and far from that at room temperature."]}, "run_times": ["a search with the learned potential PET-MAD, 3 runs (20 atoms): 93 to 118 s each on 16 vCPUs (AMD EPYC).", "PBEsol relaxation in VASP, 5 runs (20 atoms): 103 to 1,332 s each on 16 vCPUs (AMD EPYC, Intel Xeon).", "PBEsol forces on displaced atoms in VASP, 4 runs (20 atoms): 582 to 1,116 s each on 16 vCPUs (AMD EPYC, Intel Xeon).", "r²SCAN+rVV10 relaxation in VASP, 3 runs (20 atoms): 479 to 2,132 s each on 16 vCPUs (AMD EPYC, Intel Xeon).", "PBEsol permittivity and Born charges by perturbation theory in VASP, 3 runs (20 atoms): 872 to 1,007 s each on 16 vCPUs (AMD EPYC).", "r²SCAN+rVV10 forces on displaced atoms in VASP, 6 runs (20 atoms): 498 to 1,066 s each on 16 vCPUs (AMD EPYC, Intel Xeon).", "r²SCAN+rVV10 relaxation under constant forces in VASP (20 atoms): 1,399 s on 16 vCPUs (AMD EPYC).", "r²SCAN+rVV10 levels on a fine mesh in VASP (20 atoms): 336 s on 16 vCPUs (AMD EPYC).", "PBEsol relaxation under constant forces in VASP (20 atoms): 170 s on 16 vCPUs (Intel Xeon).", "PBEsol levels on a fine mesh in VASP, 3 runs (20 atoms): 107 to 149 s each on 16 vCPUs (AMD EPYC, Intel Xeon).", "LDA relaxation in VASP, 3 runs (20 atoms): 141 to 1,963 s each on 16 vCPUs (AMD EPYC, Intel Xeon).", "LDA forces on displaced atoms in VASP, 3 runs (20 atoms): 151 to 623 s each on 16 vCPUs (AMD EPYC, Intel Xeon).", "LDA permittivity and Born charges by perturbation theory in VASP (20 atoms): 472 s on 16 vCPUs (Intel Xeon).", "LDA relaxation under constant forces in VASP (20 atoms): 211 s on 16 vCPUs (AMD EPYC).", "LDA levels on a fine mesh in VASP (20 atoms): 130 s on 16 vCPUs (Intel Xeon).", "HSE06 single point in VASP, 2 runs (20 atoms): 350 to 455 s each on 32 vCPUs (AMD EPYC, Intel Xeon).", "dielectric-dependent hybrid single point in VASP (20 atoms): 342 s on 32 vCPUs (AMD EPYC)."]}